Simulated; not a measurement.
{"formula": "LuBiO4", "space_group": "I4_1/a", "property": "electronic permittivity and Born charges", "method": {"name": "HSE06 perturbation theory, with the ions held, on the structure from r²SCAN", "program": "dft", "known_error": "In our tests of HSE06 on 19 crystals without moments, the electronic permittivity was typically 2% from the measured one, and at worst 35% too low."}, "notes": ["The indices and the reflectance, at normal incidence, hold well below the gap and above the vibrations, and the polarisability is by Clausius and Mossotti's relation. A single permittivity is a mean over directions, and the single index and the reflectance follow from the mean electronic permittivity. The principal indices are listed lowest first, and the birefringence is their spread.", "Tensors have x along a and y in the plane of a and b, and a Born tensor is that of the atom at its site's listed position, with a row for each direction of the field.", "The values leave out spin–orbit coupling.", "The remaining notes are on the crystal's structure and ground state.", "The gap in r²SCAN is typically 20 to 30% too narrow, by our tests."], "caution": "Some of these results are doubtful; see the notes after them.", "values": {"electronic_permittivity": 5.1, "refractive_index": 2.26, "principal_refractive_indices": [2.195, 2.29, 2.29], "birefringence": 0.094, "reflectance_below_the_gap": 0.149, "electronic_polarisability_Å3_per_formula_unit": 10.5, "electronic_permittivity_tensor": [[5.24, 0, 0], [0, 5.24, 0], [0, 0, 4.82]], "born_charges_e": [{"site": "Lu", "mean": 4.11, "tensor": [[4.31, -0.32, 0], [0.32, 4.31, 0], [0, 0, 3.71]]}, {"site": "Bi", "mean": 4.83, "tensor": [[4.62, 0.43, 0], [-0.43, 4.62, 0], [0, 0, 5.25]]}, {"site": "O", "mean": -2.23, "tensor": [[-2.23, 0.29, -0.04], [0.35, -2.23, 0.07], [-0.02, 0.26, -2.24]]}]}, "structure": {"origin_choice": 2, "cell": {"a": 5.263, "c": 11.012}, "sites": [["Lu", "4a", 0, 0.25, 0.125], ["Bi", "4b", 0, 0.25, 0.625], ["O", "16f", 0.2045, -0.01, 0.7208]], "relaxed_in": "r²SCAN", "starting_structure": "a guess, made by putting other elements into a known structure and scaling its cell"}, "ground_state": {"method": "r²SCAN", "program": "dft", "energy_above_hull_meV_per_atom": 7, "magnetic_order": "none"}, "notes_on_the_results": {"notes": ["Where the gap without exact exchange is narrow or closed, as it is here, HSE06's electronic permittivity can be far off. In our test on PbS, as HSE06 relaxed it, it was 24% too low.", "The structure's stability wasn't tested in HSE06. In r²SCAN a vibration at Γ is imaginary, at 32i cm⁻¹.", "The remaining notes are on the crystal's structure and ground state.", "The crystal's relaxation moved far from the starting structure.", "The crystal lies 7 meV per atom above another structure of this formula, one built by analogy with a form of LuNbO₄, in space group P2/c."]}, "run_times": {"this_property": ["HSE06 single point (12 atoms, 4×4×4 k-mesh): 17 s on 16 vCPUs (Intel Xeon).", "HSE06 DFPT permittivity and Born charges with their ground state (12 atoms, 4×4×4 k-mesh, further k-points of its own for the field's response): 56 s on 16 vCPUs (AMD EPYC).", "Together these used 19 vCPU-minutes."]}}